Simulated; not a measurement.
{"formula": "ScNbMo14", "space_group": "Cmmm", "property": "orbital make-up of the electronic states", "method": {"name": "r²SCAN, with Löwdin's projections of the states", "program": "our DFT code", "known_error": "In our tests on 61 crystals, our DFT code and VASP agreed within 0.05 eV on a centre and 1 point on a share nine times in ten, but another choice of orbitals often changes a share by 10 to 60% of itself, and typically moves a centre by 0.1 eV, or by 0.3 for an early metal's d and 0.7 for a metal's p."}, "notes": ["Our DFT code projects the states on free atoms' orbitals, made orthogonal by Löwdin's method, and our own script averages over energy, so counts and shares are approximate.", "A shell's centre is the mean energy of the middle 80% of its filled states, over all its element's atoms, and its marks are the means around their 10% and 90% points. Its count includes its share of the bonds, so a formally empty shell has one too.", "Energies are from the Fermi level, and states are counted down to −17 eV. A shell may have gaps between its marks, so its centre is a mean and needn't be a level. Weight in a distant band can pull a mark far out, and the centre too.", "Densities of states are of both spins, and are converged to about 5%, except beside narrow peaks and in dips. Those at the Fermi level are averaged over about 0.1 eV, so beside a steep edge they take in its tail.", "The rest of the states lies in shells that aren't named, such as most elements' outer s, or in no orbital, as between the atoms. Most metals' empty p shells aren't projected on, so their neighbours' counts and shares take in part of that weight.", "The d shell of Sc is wide enough to take in part of the neighbours' states, so its weight in the filled states and at the Fermi level can be too high."], "values": {"filled_shells": {"Sc 3d": {"electrons_per_atom": 2.0, "centre_eV": -1.71, "lower_mark_eV": -3.8, "upper_mark_eV": -0.4}, "Nb 4d": {"electrons_per_atom": 4.2, "centre_eV": -2.34, "lower_mark_eV": -4.1, "upper_mark_eV": -0.8}, "Mo 4d": {"electrons_per_atom": 5.2, "centre_eV": -2.63, "lower_mark_eV": -4.4, "upper_mark_eV": -0.9}}, "states_at_the_fermi_level_per_eV_per_atom": 0.5, "mean_states_per_eV_per_atom_in_ranges_from_the_fermi_level": {"−1.5 to 0 eV": 0.91, "−0.3 to 0 eV": 0.51, "0 to 0.3 eV": 0.57, "0 to 1.5 eV": 0.79}, "shares_at_the_fermi_level_percent": {"Mo 4d": 76, "Nb 4d": 4, "Sc 3d": 4, "the rest": 16}, "states_at_the_fermi_level_per_eV_per_atom_of_its_element": {"Sc 3d": 0.28, "Nb 4d": 0.34, "Mo 4d": 0.43}}, "structure": {"cell": {"a": 6.335, "b": 8.984, "c": 8.972}, "sites": [["Sc", "2a", 0, 0, 0], ["Nb", "2b", 0.5, 0, 0], ["Mo", "2c", 0.5, 0, 0.5], ["Mo", "2d", 0, 0, 0.5], ["Mo", "4e", 0.25, 0.25, 0], ["Mo", "4f", 0.25, 0.25, 0.5], ["Mo", "8n", 0, 0.2489, 0.2513], ["Mo", "8o", 0.2517, 0, 0.2584]], "relaxed_in": "r²SCAN", "starting_structure": "a calculated one from the Alexandria database"}, "ground_state": {"method": "r²SCAN", "program": "our DFT code", "energy_above_hull_meV_per_atom": 27, "magnetic_order": "none"}, "notes_on_the_results": {"notes": ["Within 1.5 eV of the Fermi level the density of states, per eV and atom and averaged over about 0.1 eV, is highest (1.63) at the lower end of that range. Within 1.5 eV of the Fermi level it is lowest (0.48) at −0.05 eV."]}, "run_times": {"this_property": ["Our DFT code, r²SCAN single point with density of states (16 atoms, 196 k-points, 1,352-point k-mesh for the density of states): 34 s on 16 vCPUs (AMD EPYC)."]}}